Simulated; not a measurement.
{"formula": "OsO3F2", "space_group": "P2_1/c", "property": "band gap", "method": {"name": "HSE06, without phonons or spin–orbit coupling, but for the values that name the coupling", "program": "dft"}, "notes": ["The change that spin–orbit coupling makes to the gap is from HSE06 made self-consistent with it.", "Coordinates of k are in the reciprocal axes of the conventional cell."], "values": {"band_gap_eV": 3.78, "gap_type": "indirect", "valence_top_at": "Γ", "conduction_bottom_at": "zone-boundary point k = (0.5, 0, 0)", "least_direct_gap_eV": 3.86, "least_direct_gap_at": "Γ", "band_gap_with_spin_orbit_eV": 3.71, "least_direct_gap_with_spin_orbit_eV": 3.76}, "structure": {"cell": {"a": 5.323, "b": 4.856, "c": 11.942, "beta": 98.97}, "sites": [["Os", "4e", 0.1982, 0.2219, 0.3664], ["O", "4e", 0.2453, 0.096, 0.9878], ["O", "4e", 0.3401, 0.581, 0.9044], ["O", "4e", 0.4033, 0.1305, 0.7903], ["F", "4e", 0.0481, 0.043, 0.2082], ["F", "4e", 0.1305, 0.6069, 0.1134]], "relaxed_in": "r²SCAN+rVV10", "starting_structure": "a calculated one from the Materials Project"}, "ground_state": {"method": "r²SCAN+rVV10", "program": "dft", "energy_above_hull_meV_per_atom": 0, "band_gap_eV": 2.76, "band_gap_with_spin_orbit_eV": 2.68, "magnetic_order": "none"}, "notes_on_the_results": {"on_the_method": {"known_error": "In our tests on 13 compounds of Ru, Rh or Os without moments, to which it gave under 2.3 eV, HSE06's gap was always wider than the measured one, by 0.35 eV on average."}}, "run_times": {"this_property": ["HSE06 single point with band energies, 2 runs (24 atoms): 23 s (18 k-points, bands at 2 k-points) and 46 s (36 k-points, bands at 7 k-points) on 16 vCPUs (AMD EPYC).", "HSE06+SOC single point with band energies (24 atoms, 18 k-points, bands at 2 k-points): 1.9 min on 32 vCPUs (AMD EPYC).", "Together these used 80 vCPU-minutes."]}}